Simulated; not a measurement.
{"material": "amorphous Al₆₄Si₃₆ oxide", "family": "amorphous high-κ oxides", "design": {"base": "Al", "second": "Si", "second_percent": 36, "third": null, "third_percent": 0, "fourth": null, "fourth_percent": 0, "nitrogen": 0}, "nominal_atomic_percent": {"Al": 23.88, "O": 62.69, "Si": 13.43}, "method": "One cell of this glass, which learned potentials quenched from the melt and DFT then relaxed. One cell's values scatter about the glass's. Springs kept the hot anions from pairing. So fast a quench leaves more disorder than a real glass has, and the composition may really crystallise or unmix. VASP then calculated the cells in r²SCAN+rVV10 at one k-point, without spin. A learned potential proposes how the ions follow a strain or a field, and directions in which it slides are pinned. That can leave one cell's modulus a fifth too high. The moduli are Voigt's averages, an upper bound. Neighbours are counted within 1.32 times the cation's usual distance to its three nearest anions, and their means are over the cations. The mean bond length averages each kind of bond's median. The formation energy is from the elements' crystals and molecules, with no correction. The electrons' responses are plain r²SCAN's. The spectrum is of independent electrons on a finer mesh, with the empty bands raised by HSE06's shift. Tauc's line is fitted where α is 30,000 to 200,000 per cm, and no gap is given where it ends well below the cells' lowest transitions. The index is at 633 nm, from ε∞ in a finite field, with that spectrum's dispersion.", "check_against_measurements": {"summary": "Against measurements on dense films and bulk glasses of oxides and oxynitrides, this method's mean error, and its root-mean-square error in a change, were: density 1% low and 5% (45 cases); Young's modulus 18% low and 21% (29 cases); index 1% high and 3% (34 cases); dielectric constant κ 3% low and 37% (76 cases); Tauc gap 13% low and 23% (31 cases, and 1 with no value). Over amorphous materials of all sorts, they were 1% high and 2% for 50 bond lengths, and 1% high and 13% for 53 coordination numbers. No formation energy or thermal conductivity was compared.", "properties": {"density": {"bar": "met", "least_change_taken_as_resolved": "12%"}, "Young's modulus": {"bar": "missed, with an error in a change of 21% (23% among films), against a bar of 11% and 64% for predicting no change", "least_change_taken_as_resolved": "26%"}, "refractive index": {"bar": "missed, with an error in a change of 4.1% among films, against a bar of 3.5% and 19% for predicting no change", "least_change_taken_as_resolved": "7%"}, "dielectric constant κ": {"bar": "missed, with an error in a change of 37% (45% among films), against a bar of 15% and 90% for predicting no change", "least_change_taken_as_resolved": "57%"}, "Tauc gap": {"bar": "missed, with an error in a change of 23%, against a bar of 9% and 39% for predicting no change", "least_change_taken_as_resolved": "26%"}, "mean bond length": {"bar": "missed, with an error in a change of 2.7% among films, against a bar of 2% and 22% for predicting no change", "least_change_taken_as_resolved": "4%"}, "mean coordination number": {"bar": "missed, with an error in a change of 13% (15% among films), against a bar of 10% and 69% for predicting no change", "least_change_taken_as_resolved": "17%"}}}, "atoms_in_the_cell": {"Al": 24, "O": 62, "Si": 13}, "density_g_per_cm3": 2.914, "youngs_modulus_gpa": 119.142, "mean_coordination": 4.378, "mean_bond_length_angstrom": 1.754, "formation_energy_ev_per_atom": -3.099, "static_dielectric_constant": 6.674, "refractive_index": 1.618, "tauc_gap_ev": 6.089, "bulk_modulus_gpa": 72.498, "shear_modulus_gpa": 48.586, "electronic_dielectric_constant": 2.585, "hse06_gap_between_levels_at_gamma_ev": 5.791, "failures": [], "structure_from_the_learned_potential": {"cubic_cell_side_angstrom": 10.475, "positions_angstrom": {"Al": [[6.701, 0.875, 2.125], [3.663, 9.807, 8.961], [10.153, 1.643, 5.902], [1.91, 6.009, 4.745], [4.026, 7.253, 9.647], [9.572, 1.563, 2.639], [5.596, 1.954, 4.778], [0.014, 4.232, 3.805], [2.462, 5.839, 0.897], [7.546, 8.309, 2.724], [3.715, 0.839, 2.349], [2.668, 1.735, 9.651], [6.751, 8.514, 10.287], [5.621, 6.038, 1.101], [8.962, 1.557, 8.423], [0.102, 8.322, 6.723], [2.027, 6.302, 7.743], [9.036, 6.832, 5.043], [0.444, 9.744, 4.473], [2.537, 2.749, 4.843], [1.9, 2.803, 1.999], [1.246, 7.803, 9.873], [1.962, 0.284, 6.952], [6.031, 6.97, 5.297]], "O": [[6.823, 1.047, 8.475], [2.585, 7.122, 3.488], [3.677, 7.172, 7.799], [9.606, 0.107, 9.064], [0.175, 2.973, 2.482], [8.233, 5.341, 5.716], [10.065, 8.331, 4.952], [2.451, 4.307, 1.525], [8.488, 1.164, 6.684], [1.031, 6.912, 1.086], [9.905, 0.594, 1.275], [1.127, 4.884, 7.256], [5.868, 1.079, 0.619], [2.051, 0.415, 8.703], [9.627, 3.196, 5.068], [10.287, 2.514, 7.629], [7.874, 2.303, 2.244], [5.417, 5.855, 9.71], [0.79, 7.655, 8.221], [8.492, 2.553, 9.747], [3.191, 5.385, 5.917], [3.603, 9.577, 2.425], [6.973, 2.969, 4.907], [4.244, 3.053, 5.305], [2.764, 1.579, 0.934], [10.17, 4.536, 9.339], [10.068, 0.803, 4.197], [7.312, 9.324, 7.135], [8.522, 4.493, 3.339], [5.651, 3.243, 9.58], [0.067, 5.917, 4.386], [7.777, 7.675, 9.184], [4.304, 1.061, 9.136], [0.971, 9.035, 2.708], [8.475, 4.623, 0.798], [7.575, 4.757, 8.713], [1.909, 7.435, 6.097], [6.433, 6.927, 6.991], [6.564, 7.545, 1.358], [2.769, 8.649, 9.944], [5.265, 1.368, 3.134], [5.199, 4.421, 7.36], [9.156, 7.713, 2.34], [7.365, 10.016, 2.954], [7.415, 7.448, 4.285], [2.229, 9.618, 4.661], [2.352, 6.173, 9.584], [9.035, 7.424, 6.864], [1.657, 1.762, 5.984], [2.636, 1.852, 3.343], [1.944, 3.174, 9.122], [6.189, 4.586, 1.916], [3.996, 6.682, 1.005], [5.549, 5.356, 4.832], [3.363, 9.597, 7.113], [10.38, 8.792, 0.251], [7.829, 9.771, 0.38], [4.57, 7.991, 5.298], [5.155, 8.771, 9.515], [0.396, 10.11, 6.466], [1.747, 4.181, 4.244], [5.848, 0.738, 5.968]], "Si": [[5.773, 1.635, 9.604], [3.473, 8.086, 6.435], [8.156, 3.998, 4.933], [4.593, 4.629, 5.865], [7.667, 3.983, 2.031], [0.081, 8.051, 1.753], [0.695, 3.764, 8.302], [5.961, 4.635, 8.757], [9.366, 10.135, 0.088], [7.623, 7.776, 7.606], [8.674, 4.142, 9.745], [7.042, 0.389, 6.943], [2.587, 8.727, 3.333]]}}, "structure_relaxed_by_dft": {"cubic_cell_side_angstrom": 10.453, "positions_angstrom": {"Al": [[6.686, 0.874, 2.131], [3.652, 9.792, 8.955], [10.131, 1.63, 5.893], [1.906, 5.995, 4.735], [4.018, 7.24, 9.619], [9.55, 1.553, 2.63], [5.576, 1.951, 4.773], [0.013, 4.226, 3.792], [2.456, 5.805, 0.87], [7.533, 8.295, 2.73], [3.706, 0.833, 2.338], [2.674, 1.752, 9.629], [6.734, 8.496, 10.279], [5.598, 6.029, 1.112], [8.918, 1.549, 8.407], [0.098, 8.311, 6.708], [2.035, 6.285, 7.696], [9.017, 6.818, 5.037], [0.455, 9.723, 4.456], [2.528, 2.744, 4.833], [1.889, 2.783, 1.998], [1.239, 7.775, 9.844], [1.946, 0.308, 6.967], [6.012, 6.962, 5.289]], "O": [[6.827, 1.062, 8.453], [2.591, 7.092, 3.478], [3.674, 7.184, 7.772], [9.584, 0.098, 9.03], [0.168, 2.968, 2.475], [8.21, 5.334, 5.716], [10.039, 8.32, 4.942], [2.449, 4.269, 1.483], [8.471, 1.151, 6.656], [1.03, 6.876, 1.074], [9.904, 0.592, 1.267], [1.072, 4.899, 7.215], [5.863, 1.075, 0.623], [2.038, 0.422, 8.711], [9.616, 3.189, 5.063], [10.249, 2.508, 7.618], [7.859, 2.298, 2.247], [5.412, 5.854, 9.693], [0.793, 7.638, 8.193], [8.475, 2.539, 9.749], [3.163, 5.37, 5.947], [3.609, 9.546, 2.397], [6.953, 2.962, 4.913], [4.228, 3.047, 5.302], [2.755, 1.567, 0.928], [10.174, 4.514, 9.348], [10.061, 0.802, 4.181], [7.284, 9.297, 7.135], [8.507, 4.484, 3.343], [5.646, 3.246, 9.573], [0.068, 5.909, 4.377], [7.754, 7.643, 9.182], [4.302, 1.065, 9.11], [0.976, 8.999, 2.699], [8.46, 4.625, 0.807], [7.578, 4.745, 8.692], [1.906, 7.431, 6.074], [6.409, 6.903, 6.982], [6.54, 7.536, 1.373], [2.757, 8.626, 9.921], [5.249, 1.361, 3.132], [5.201, 4.404, 7.344], [9.131, 7.684, 2.333], [7.377, 10.006, 2.96], [7.399, 7.433, 4.285], [2.243, 9.593, 4.642], [2.358, 6.149, 9.542], [9.014, 7.41, 6.857], [1.648, 1.771, 5.981], [2.622, 1.836, 3.34], [1.982, 3.184, 9.035], [6.165, 4.576, 1.922], [3.976, 6.667, 0.998], [5.507, 5.359, 4.814], [3.345, 9.603, 7.102], [10.362, 8.763, 0.248], [7.815, 9.75, 0.378], [4.57, 8.003, 5.277], [5.146, 8.763, 9.505], [0.4, 10.099, 6.448], [1.752, 4.177, 4.221], [5.817, 0.73, 5.96]], "Si": [[5.77, 1.638, 9.588], [3.461, 8.101, 6.406], [8.144, 3.986, 4.938], [4.574, 4.618, 5.863], [7.647, 3.977, 2.035], [0.08, 8.016, 1.744], [0.69, 3.762, 8.265], [5.962, 4.632, 8.742], [9.355, 10.111, 0.083], [7.602, 7.748, 7.603], [8.669, 4.129, 9.737], [7.025, 0.383, 6.921], [2.597, 8.698, 3.313]]}}, "run_times": ["melt and quench on the learned potential PET-MAD-S 1.6 (with VASP's single points, to correct its pressure), 6 runs (99 to 102 atoms): 2,758 to 7,194 s each on 4 vCPUs (AMD EPYC, Intel Xeon).", "r²SCAN+rVV10 relaxation in VASP, 6 runs (99 to 102 atoms): 201 to 359 s each on 16 vCPUs (AMD EPYC, Intel Xeon).", "r²SCAN response to a field in VASP, 4 runs (99 to 102 atoms): 758 to 1,826 s each on 16 vCPUs (AMD EPYC).", "r²SCAN+rVV10 force constants in VASP, 4 runs (99 to 102 atoms): 426 to 543 s each on 16 vCPUs (AMD EPYC).", "r²SCAN+rVV10 elastic constants in VASP, 6 runs (99 to 102 atoms): 780 to 1,011 s each on 16 vCPUs (AMD EPYC).", "HSE06 levels in VASP, 4 runs (99 to 102 atoms): 121 to 138 s each on 16 vCPUs (AMD EPYC).", "r²SCAN optical spectrum in VASP, 4 runs (99 to 102 atoms): 314 to 677 s each on 16 vCPUs (AMD EPYC, Intel Xeon)."]}